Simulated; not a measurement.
{"formula": "UW3O11", "space_group": "Pmma", "property": "relaxed structure and formation energy", "method": {"name": "r²SCAN+U (U = 1 eV on uranium and 3 eV on W)", "program": "dft", "known_error": "On oxides and halides of Ce and uranium in our tests, it missed measured formation enthalpies by 0.04 eV per atom on average."}, "notes": ["The values with spin–orbit coupling rest on a further run, with no atom moved and the spins started along c. All the others leave it out.", "The hull is built from a list of measured and predicted phases of these elements, in the same method. Most of those were relaxed by a learned potential and then loosely by DFT, which in a few left the potential's cell as it was.", "The energies of the metals with a U, and of O₂, F₂ and Cl₂, each have a shift that is fitted to measured formation enthalpies.", "The states at the Fermi level are averaged over about 0.1 eV.", "A label such as W1 counts that element's sites, in the structure's order.", "The formation energy is relative to uranium's fitted energy, W's fitted energy and O₂'s fitted energy.", "Our list of phases has no other structure of this formula, so none was compared.", "The moments on uranium are the spins alone, without the orbital moment, which opposes the spin and is usually as large or larger. The real moments on uranium, and their order, may be quite different, or they may vanish.", "Uranium has no stable isotope, so this crystal is radioactive.", "The formation energy isn't corrected for spin–orbit coupling.", "r²SCAN+U can choose the wrong magnetic order, or give one to a crystal that really has none."], "caution": "Some of these results are doubtful; see the notes after them.", "values": {"formation_energy_eV_per_atom": -2.463, "energy_above_hull_meV_per_atom": 36, "band_gap_eV": 0.0, "states_at_fermi_level_per_eV_per_atom": 0.08, "unenhanced_sommerfeld_coefficient_mJ_per_K2_per_mol_of_atoms": 0.18, "density_g_per_cm3": 7.89, "volume_Å3_per_atom": 13.55, "magnetic_order": "ferromagnetic", "kind_of_order_is_decided_in_this_method": false, "net_moment_μB_per_formula_unit": 1.68, "band_gap_with_spin_orbit_eV": 0.0, "states_at_fermi_level_with_spin_orbit_per_eV_per_atom": 0.08, "dimensions_of_bonding": 3, "is_polar": false, "nearest_neighbours_Å": {"W–O": 1.82, "U–O": 1.96}, "neighbours": {"U": "7 O (2 at 1.96 and 5 at 2.20 to 2.50 Å, the nearest two 163° apart) [distorted UO₇ pentagonal bipyramid]", "W1 and W2": "6 O at 1.82 to 2.03 Å [WO₆ octahedron, uneven bonds, angles 81 to 97°]", "O1, O3, O4, O7 and O8": "2 W at 1.82 to 1.96 Å (162 to 180° apart)", "O2": "2 W at 1.95 Å (147° apart) and 1 U at 2.50 Å", "O5": "2 U at 1.96 Å (163° apart)", "O6": "1 W at 2.03 Å and 2 U at 2.20 and 2.37 Å"}, "shortest_distances_of_other_pairs_Å": {"U–W": 3.58, "W–W": 3.73, "U–U": 3.77}, "lowest_mixture_of_other_formulas": [{"formula": "WO3", "space_group": "Pbcn", "share_of_atoms": 0.8, "formation_energy_eV_per_atom": -2.2, "structure_is_from": "the Materials Project"}, {"formula": "UO2", "space_group": "Cmce", "share_of_atoms": 0.2, "formation_energy_eV_per_atom": -3.696, "structure_is_from": "our own calculations"}], "energy_above_that_mixture_meV_per_atom": 36}, "structure": {"cell": {"a": 7.49, "b": 3.871, "c": 14.021}, "sites": [["U", "2e", 0.25, 0, 0.4834], ["W", "2a", 0, 0, 0], ["W", "4i", 0.0002, 0, 0.734], ["O", "2b", 0, 0.5, 0], ["O", "2e", 0.25, 0, 0.3053], ["O", "2e", 0.25, 0, 0.7456], ["O", "2e", 0.25, 0, 0.9802], ["O", "2f", 0.25, 0.5, 0.4632], ["O", "4i", 0.0352, 0, 0.5904], ["O", "4i", 0.0404, 0, 0.1381], ["O", "4j", 0.001, 0.5, 0.2709]], "relaxed_in": "r²SCAN+U (U = 1 eV on uranium and 3 eV on W)", "before_relaxation": {"source": "a calculated one from the Materials Project", "space_group": "Pmma", "cell": {"a": 7.623, "b": 3.927, "c": 14.193}, "sites": [["U", "2e", 0.25, 0, 0.4823], ["W", "2a", 0, 0, 0], ["W", "4i", 0.001, 0, 0.7326], ["O", "2b", 0, 0.5, 0], ["O", "2e", 0.25, 0, 0.3057], ["O", "2e", 0.25, 0, 0.7486], ["O", "2e", 0.25, 0, 0.9789], ["O", "2f", 0.25, 0.5, 0.4621], ["O", "4i", 0.0384, 0, 0.59], ["O", "4i", 0.042, 0, 0.1375], ["O", "4j", 0.0004, 0.5, 0.2713]]}}, "notes_on_the_results": {"notes": ["DFT reaches this structure both by itself and after a learned potential has taken the relaxation's first steps. No distortion of lower symmetry was looked for, except any that an order of spins or orbitals brings, so the crystal may be unstable against one.", "Another state ties with parallel spins, which are shown by convention.", "Through its 7 O, U shares edges with 2 U and 2 W, and corners with 2 U and 2 W. Through its 6 O, W1 shares corners with 6 W (W–O–W 162 to 180°). Through its 6 O, W2 shares an edge with 1 U, and corners with 1 U and 5 W (W–O–W 147 to 176°).", "The magnetic order is undecided, since the lowest states are too close to rank with confidence.", "Occupations of the f and d shells' natural orbitals, out of 1 for each spin, with U = 1 eV on uranium and 3 eV on W: U, majority 0.99, 0.30, 0.18, 0.15, 0.10, 0.08, 0.07 and minority 0.25, 0.14, 0.12, 0.10, 0.06 × 2, 0.02; W1, majority 0.51, 0.50, 0.38 × 2, 0.35 and minority 0.37, 0.35, 0.28, 0.25, 0.24; W2, majority 0.40, 0.38 × 2, 0.37, 0.35 and minority 0.38 × 2, 0.37, 0.30, 0.28. These 5f orbitals are found without spin–orbit coupling, which would mix them, so the real states are combinations of them.", "The electrons with a U may settle in several states, and this is the lowest that a search found in this cell.", "Its Fermi level lies about 0.9 eV above a gap of about 0.6 eV, with 2 electrons between them for every 30 atoms.", "The crystal comes out as a metal with its U, which suits insulators: a U favours moments, and an order of charges or orbitals that would open a gap can be missed."]}, "run_times": {"relaxation_and_ground_state": ["The learned potential PET-OMat, first guess at the structure, which DFT may not use (30 atoms): 13 s on 4 vCPUs (AMD EPYC).", "r²SCAN+U single point, 10 runs (30 atoms): from 53 s (12 k-points, spin-polarised, light settings) to 2.9 min (24 k-points, spin-polarised) on 4 vCPUs (AMD EPYC), summing to 16 min.", "r²SCAN+U single point, 63 runs (spin-polarised): from 38 s (30 atoms, 72 k-points, light settings) to 18 min (60 atoms, 128 k-points) on 16 vCPUs (AMD EPYC), summing to 3.8 h.", "r²SCAN+U single point, 7 runs (spin-polarised): from 9.8 min (60 atoms, 128 k-points) to 32 min (120 atoms, 60 k-points) on 32 vCPUs, summing to 2.7 h.", "r²SCAN+U search for the lowest filling of the orbitals, 4 runs (30 atoms, spin-polarised, light settings): from 42 s to 7.4 min (both of those: 8 k-points) on 4 vCPUs (AMD EPYC), summing to 12 min.", "r²SCAN+U search for the lowest filling of the orbitals (120 atoms, 2 k-points, spin-polarised, light settings): 31 min on 16 vCPUs (AMD EPYC).", "r²SCAN+U relaxation, 14 runs (spin-polarised): from 3.9 min (30 atoms, 36 k-points, 8 steps) to 31 min (60 atoms, 48 k-points, 10 steps) on 16 vCPUs (AMD EPYC), summing to 3.8 h.", "r²SCAN+U relaxation, 6 runs (spin-polarised): from 25 min (60 atoms, 128 k-points, 7 steps) to 2.3 h (120 atoms, 45 k-points, 21 steps) on 32 vCPUs, summing to 6.9 h.", "r²SCAN+U single point with band energies (30 atoms, 256 k-points, bands at 142 k-points, spin-polarised): 8.7 min on 32 vCPUs (AMD EPYC).", "r²SCAN+U single point with density of states (30 atoms, 40 k-points, 320-point k-mesh for the density of states, spin-polarised): 1.9 min on 16 vCPUs (AMD EPYC).", "r²SCAN+U+SOC single point with density of states (30 atoms, 40 k-points, 320-point k-mesh for the density of states): 39 min on 16 vCPUs (AMD EPYC).", "Together these used 452 vCPU-hours."]}}